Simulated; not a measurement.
{"formula": "Ag2HgSiS4", "space_group": "I-42m", "property": "point defect", "of": {"defect": "S on Si's site"}, "method": {"name": "r²SCAN supercell at one k-point, searched from several starting structures in PBEsol, corrected for its size, and set against HSE06's band edges", "program": "VASP 6.6.1, with our DFT code for the band edges and the permittivity, and pydefect 0.10.1 for the correction"}, "notes": ["Charges from +2 to −2 were calculated, in a supercell of 48 atoms whose images lie 10.5 Å apart. There, at one mean-value k-point, away from Γ, VASP relaxed 17 defect structures with PBEsol, and then, with r²SCAN, the best at each charge that the defect held. A relaxation stops, often at its first step in the second functional, once it is predicted to gain under 4 meV more in the first or 8 meV in the second, and that gain is counted. One that runs out of steps may have up to 50 meV left. The size correction (after Kumagai and Oba) uses a static permittivity of 9.4 to 15.1 by axis.", "The remaining notes are on the crystal's structure and ground state.", "r²SCAN puts Cu's and Ag's filled d levels too high, so such a compound's gap is typically 0.6 to 1.1 eV too narrow, and can close."], "caution": "Some of these results are doubtful; see the notes after them.", "structure": {"cell": {"a": 5.567, "c": 11.573}, "sites": [["Ag", "4d", 0, 0.5, 0.25], ["Hg", "2a", 0, 0, 0], ["Si", "2b", 0, 0, 0.5], ["S", "8i", 0.2155, 0.2155, 0.3873]], "relaxed_in": "r²SCAN", "starting_structure": "a calculated one, made by putting other elements into a structure from the Materials Project or the Crystallography Open Database and relaxing it with the learned potential PET-OMat"}, "values": {"host_band_gap_eV": 1.53, "stable_charges": [2, 1, 0, -1, -2], "transition_levels": [{"charges": "+2/+1", "above_valence_band_eV": 0.44, "below_conduction_band_eV": 1.09}, {"charges": "+1/0", "above_valence_band_eV": 0.61, "below_conduction_band_eV": 0.92}, {"charges": "0/-1", "above_valence_band_eV": 1.1, "below_conduction_band_eV": 0.43}, {"charges": "-1/-2", "above_valence_band_eV": 1.3, "below_conduction_band_eV": 0.23}], "formation_energy_with_fermi_level_at_valence_band_top_eV": {"+2": 1.19, "+1": 1.63, "0": 2.24, "-1": 3.34, "-2": 4.64}, "formation_energy_with_fermi_level_in_mid_gap_eV": 2.24, "growth_for_these_energies": {"favours_the_defect": "most", "chemical_potentials_from_elements_at_0_K_eV": {"S": 0.0, "Si": -2.33}, "in_equilibrium_with": ["elemental S", "solid HgS from the Materials Project", "solid Ag₄HgSi₂S₇ (structure by analogy)", "solid Ag₈SiS₆ from the Materials Project"]}, "opposite_growth": {"chemical_potentials_from_elements_at_0_K_eV": {"S": -0.48, "Si": -1.32}, "in_equilibrium_with": ["elemental Hg", "solid HgS from the Materials Project", "solid SiS₂ from the Materials Project"], "adds_to_formation_energy_eV": 1.49}, "unpaired_electrons": {"+2": 0, "+1": 1, "0": 0, "-1": 1, "-2": 0}, "capture_of_a_carrier": {"charge_before": 1, "captures": "electron", "zero_phonon_line_eV": 0.92, "relaxation_energy_eV": 0.28, "mean_phonon_energy_meV": 25, "huang_rhys_factor": null, "classical_barrier_to_nonradiative_capture_eV": 0.36, "emission_peak_if_radiative_eV": 0.64, "emission_width_at_300_K_eV": 0.3}}, "ground_state": {"method": "r²SCAN", "program": "our DFT code", "energy_above_hull_meV_per_atom": 10, "magnetic_order": "none"}, "notes_on_the_results": {"notes": ["Aligned by the mean electrostatic potential, HSE06's valence-band top lies 0.49 eV below r²SCAN's, and its conduction-band bottom 0.24 eV above r²SCAN's, whose gap is 0.80 eV with the supercell's settings. These values leave out spin–orbit coupling, which hardly changes the ground state's gap. Unless it is said below, a deep level stays put while those edges move, so its depth changes by that edge's shift.", "At a charge of +2, it has 4 S at 2.05 to 2.10 Å, where Si had 4 S at 2.14 Å. At a charge of +1, with one unpaired electron and 49% of the atoms' spin on two S, it has 3 S at 2.04 to 2.47 Å, where Si had 4 S at 2.14 Å (of which 1 S is now 2.56 Å away), and lies 0.3 Å off the site. At a charge of 0, it has 2 S at 2.08 Å, where Si had 4 S at 2.14 Å (of which 2 S are now 2.63 to 2.67 Å away), and lies 0.4 Å off the site. At a charge of −1, with one unpaired electron and 57% of the atoms' spin on three S, it has 2 S at 2.08 Å, where Si had 4 S at 2.14 Å (of which 2 S are now 2.93 Å away), and lies 0.7 Å off the site. At a charge of −2, it has 2 S at 2.07 to 2.13 Å, where Si had 4 S at 2.14 Å (of which 2 S are now 2.85 to 3.05 Å away), and lies 1.1 Å off the site, and one Hg atom has moved 1.0 Å off its site.", "These energies put the crystal 2 meV per atom above its competing phases of other formulas, which is within the functional's error, so it is taken as level with them, which narrows the chemical potentials' range or fixes them.", "At a charge of +1 the defect can capture an electron from the conduction-band bottom, which frees 0.92 eV. The atoms then move, by 7.1 amu^½ Å in mass-weighted distance, and give 0.28 eV to phonons, so the emission peaks at 0.64 eV. Of that relaxation, 0.11 eV is the correction for the cell's size, mostly for the ions' polarisation beyond it. The motion and its forces are only those within the cell. By the forces that set off that motion, the phonons' mean energy is 25 meV, and so the Huang–Rhys factor is 11. That makes the band 0.20 eV wide at half its height in the cold, and 0.30 eV at 300 K. The two states' parabolas cross 0.36 eV up, which is the classical barrier to capture without light. Any error in HSE06's gap passes into these energies. Stiff modes rule the phonons' mean energy, and far softer ones the atoms' motion, so that Huang–Rhys factor can't be trusted. In our tests in GaN, this method's emission peaks were 0.15 to 0.9 eV too low.", "That near the conduction-band bottom, and at so high a charge, (−1/−2) may not lie in the gap at all, given the error of the correction for the cell's size.", "The level (+2/+1) lies inside r²SCAN's own valence band, and would leave the gap if it moved with that edge to HSE06's. The level (−1/−2) lies inside r²SCAN's own conduction band, and would leave the gap if it moved with that edge to HSE06's. The charges +1 and −1 are stable by 0.10 eV at most, which is within this method's error, so they may not all be stable. Only the nearest neighbours are listed, so longer bonds may be left out.", "The remaining notes are on the crystal's structure and ground state.", "The crystal lies 10 meV per atom above another structure of this formula, one built by analogy with a form of Cu₂HgSiS₄, in space group Pmn2_1."], "on_the_method": {"known_error": "This sort of defect wasn't checked systematically, but donors' levels deeper than 0.1 eV were 0.4 eV from measured ones on average, and anion vacancies' 0.6 eV; formation energies were 0.5 eV off for Schottky and Frenkel pairs, nearly all in halides, and a like calculation of neutral oxygen vacancies was 0.8 eV off."}}, "run_times": {"this_property": ["Our DFT code, HSE06 single point with band energies (8 atoms, 75 k-points, bands at 3 k-points): 37 s on 16 vCPUs (AMD EPYC).", "Our DFT code, r²SCAN single point with band energies (8 atoms, 147 k-points, bands at 4 k-points): 7 s on 4 vCPUs (AMD EPYC).", "Our DFT code, r²SCAN DFPT Γ-point phonons, permittivity and Born charges with their ground state (8 atoms, 147 k-points, 8×8×8 k-mesh for the density and further k-points of its own for the field's response): 43 s on 16 vCPUs (AMD EPYC).", "Our DFT code, r²SCAN DFPT Γ-point phonons with their ground state (8 atoms, 600 k-points): 47 s on 16 vCPUs (AMD EPYC).", "pydefect, finite-size charge corrections, 18 runs: 2 to 5 s each on 4 vCPUs (AMD EPYC), summing to 59 s.", "Its runs, timed or not, include those on the perfect crystal, and any on an element, but not those behind its hull of competing phases."]}}